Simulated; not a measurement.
{"formula": "C5H11CuN3O3", "space_group": "P-1", "property": "relaxed structure and formation energy", "method": {"name": "r²SCAN+rVV10", "program": "dft", "known_error": "On molecular and organic crystals with hydrogen in our tests, none with a Hubbard U, it put 14 formation energies 0.1 eV per atom below their measured enthalpies, and made volumes 5% too small, on average. Its competing phases and elements may have used any of our builds. Put on one zero, their energies agreed within 0.13 meV per atom in nine of ten, but about one magnetic run in fifty ended in another state."}, "notes": ["DFT took every step of the relaxation. No distortion of lower symmetry was looked for, except any that an order of spins or orbitals brings, so the crystal may be unstable against one.", "The hull is built from a list of measured and predicted phases of these elements, in the same method. Most of those were relaxed by a learned potential and then loosely by DFT, which in a few left the potential's cell as it was.", "In our tests the cohesive energies of 22 transition metals missed by 0.4 eV per atom on average, and a compound carries its elements' errors in proportion.", "The formation energy leaves out zero-point energy, which matters with so much hydrogen, and in our tests those of compounds rich in N–H bonds lay 0.06 to 0.19 eV per atom below their measured enthalpies.", "The cohesive energy is relative to free atoms, and not to free molecules.", "An organic compound can lie far above the hull and still keep, since its bonds change only over high barriers.", "The groups are judged by their atoms' distances, and leave out bonds to metals.", "A label such as C1 counts that element's sites, in the structure's order.", "The formation energy is relative to fcc Cu, graphite, O₂ molecules, N₂ molecules and H₂ molecules.", "Our list of phases has no other structure of this formula, so none was compared.", "r²SCAN binds monovalent Cu in oxides too weakly against divalent Cu and the metal, by about 0.1 eV for each Cu atom in our test against measurement. So it makes Cu₂O unstable against CuO and Cu, though the real one is stable.", "Without a U, the gap in r²SCAN+rVV10 of a compound with moments on an open d shell can be several times too narrow.", "r²SCAN+rVV10 can choose the wrong magnetic order, or give one to a crystal that really has none."], "caution": "Some of these results are doubtful; see the notes after them.", "structure": {"cell": {"a": 3.674, "b": 7.447, "c": 14.297, "alpha": 97.8, "beta": 90.3, "gamma": 98.56}, "sites": [["Cu", "2i", 0.1308, 0.4144, 0.4048], ["C", "2i", 0.2008, 0.3615, 0.2031], ["C", "2i", 0.221, 0.2408, 0.5787], ["C", "2i", 0.2304, 0.3086, 0.0354], ["C", "2i", 0.368, 0.1265, 0.2758], ["C", "2i", 0.4633, 0.122, 0.8301], ["O", "2i", 0.1115, 0.3849, 0.5375], ["O", "2i", 0.1538, 0.4235, 0.1192], ["O", "2i", 0.4739, 0.9587, 0.2637], ["N", "2i", 0.1333, 0.4715, 0.278], ["N", "2i", 0.307, 0.1976, 0.1977], ["N", "2i", 0.3383, 0.1973, 0.3637], ["H", "2i", 0.0143, 0.1165, 0.5688], ["H", "2i", 0.0552, 0.5888, 0.2618], ["H", "2i", 0.0568, 0.175, 0.0296], ["H", "2i", 0.17, 0.3809, 0.9772], ["H", "2i", 0.275, 0.28, 0.6546], ["H", "2i", 0.2543, 0.0328, 0.863], ["H", "2i", 0.2835, 0.8508, 0.1269], ["H", "2i", 0.3694, 0.2513, 0.8221], ["H", "2i", 0.4824, 0.2067, 0.55], ["H", "2i", 0.4096, 0.1144, 0.4092], ["H", "2i", 0.5177, 0.2885, 0.0353]], "relaxed_in": "r²SCAN+rVV10", "before_relaxation": {"source": "a measured one from the Crystallography Open Database", "space_group": "P-1", "cell": {"a": 3.89, "b": 7.621, "c": 14.52, "alpha": 99.31, "beta": 92.02, "gamma": 96.59}, "sites": [["Cu", "2i", 0.1198, 0.4114, 0.4069], ["C", "2i", 0.1817, 0.3522, 0.2065], ["C", "2i", 0.1879, 0.2418, 0.5789], ["C", "2i", 0.2144, 0.3026, 0.0406], ["C", "2i", 0.3634, 0.1279, 0.2781], ["C", "2i", 0.4605, 0.1202, 0.8261], ["O", "2i", 0.0975, 0.3836, 0.537], ["O", "2i", 0.1311, 0.4124, 0.1246], ["O", "2i", 0.4793, 0.9653, 0.2662], ["N", "2i", 0.104, 0.4582, 0.2809], ["N", "2i", 0.2983, 0.1933, 0.2009], ["N", "2i", 0.3296, 0.1982, 0.3646], ["H", "2i", 0.0071, 0.1429, 0.5652], ["H", "2i", 0.0389, 0.5454, 0.2626], ["H", "2i", 0.0808, 0.1869, 0.0342], ["H", "2i", 0.1613, 0.358, 0.9878], ["H", "2i", 0.2188, 0.2795, 0.6453], ["H", "2i", 0.2872, 0.0462, 0.8526], ["H", "2i", 0.328, 0.8625, 0.1357], ["H", "2i", 0.3819, 0.2342, 0.8232], ["H", "2i", 0.4001, 0.2052, 0.5549], ["H", "2i", 0.4193, 0.1376, 0.4014], ["H", "2i", 0.4568, 0.2894, 0.0435]]}}, "values": {"formation_energy_eV_per_atom": -0.32, "energy_above_hull_meV_per_atom": 234, "cohesive_energy_eV_per_atom": 4.29, "band_gap_eV": 2.05, "gap_is_direct": false, "least_direct_gap_eV": 2.06, "density_g_per_cm3": 1.95, "volume_Å3_per_atom": 8.33, "magnetic_order": "antiferromagnetic", "kind_of_order_is_decided_in_this_method": true, "net_moment_μB_per_formula_unit": 0.0, "covalent_groups_of_non_metals_per_formula_unit": {"C4H8N3O2": 1, "CH3O": 1}, "dimensions_of_bonding": 0, "is_polar": false, "nearest_neighbours_Å": {"N–H": 1.01, "C–H": 1.09, "C–N": 1.31, "C–O": 1.35, "Cu–N": 1.91}, "neighbours": {"Cu": "2 N at 1.91 and 1.92 Å and 2 O at 1.94 Å [CuN₂O₂ square, angles 76 to 98°]", "C1 and C4": "2 N at 1.31 to 1.33 Å and 1 O at 1.35 to 1.36 Å", "C2, C3 and C5": "3 H at 1.09 to 1.10 Å and 1 O at 1.40 to 1.43 Å", "O1": "1 C at 1.40 Å and 2 Cu at 1.94 Å", "O2 and O3": "2 C at 1.35 to 1.43 Å (117 to 118° apart)", "N1 and N3": "1 H at 1.01 Å, 1 C at 1.31 Å and 1 Cu at 1.91 to 1.92 Å (C–N–Cu 125°)", "N2": "2 C at 1.33 Å (120° apart)", "H1, H3, H4, H5, H6, H7, H8, H9 and H11": "1 C at 1.09 to 1.10 Å", "H2": "1 N at 1.01 Å, facing 1 O at 2.94 Å (N–H···O 131°, beyond van der Waals contact)", "H10": "1 N at 1.01 Å"}, "shortest_distances_of_other_pairs_Å": {"Cu–Cu": 3.07}, "lowest_mixture_of_other_formulas": [{"formula": "NH4CH2O2N", "space_group": "Ibam", "share_of_atoms": 0.478, "formation_energy_eV_per_atom": -0.731, "structure_is_from": "the Materials Project"}, {"formula": "NH3·H2O", "space_group": "Pbca", "share_of_atoms": 0.304, "formation_energy_eV_per_atom": -0.675}, {"formula": "C", "share_of_atoms": 0.174}, {"formula": "Cu", "share_of_atoms": 0.043}], "energy_above_that_mixture_meV_per_atom": 234}, "measured": ["Measured at 298 K: a = 3.890 Å, b = 7.621 Å, c = 14.520 Å, α = 99.31°, β = 92.02° and γ = 96.59° (Zhao et al., Acta Crystallographica E, 2006; COD 2211536). The relaxed volume is 9.1% smaller. In the measured cell, the relaxed fractional coordinates put every atom but H within 0.16 Å of its measured place, and every H within 0.34 Å. A measured place of H is often rough, above all where it was found with X-rays, which hardly see H and put it too near the atom that it is bonded to.", "Measured: volume 9.16 Å³/atom (298 K, diffraction)."], "notes_on_the_results": {"notes": ["Some of its opposed spins lie within one molecule or ion, so they may only be paired there, with no long-range order.", "Its volume ends 9% smaller than in the measured structure from which it began. The calculation leaves out thermal and zero-point expansion.", "Through its 2 O and 2 N, Cu shares an edge with 1 Cu. That count leaves out C.", "The strongest bonds, judged by their lengths, form separate Cu₂C₁₀O₆N₆H₂₂ groups, and the shortest contact between those is H–H at 2.19 Å. Between atoms other than H it is Cu–O at 3.01 Å.", "The band gap is indirect, from the zone-boundary point k = (0, 0, 0.5) to the zone-boundary point k = (0, 0.5, 0). The least direct gap lies at the zone-boundary point k = (0, 0, 0.5). Here k is in the reciprocal axes of the conventional cell."]}, "run_times": {"relaxation_and_ground_state": ["The learned potential PET-MAD, first guess at the structure, which DFT may not use (46 atoms): 44 s on 4 vCPUs (AMD EPYC).", "r²SCAN+rVV10 single point, 71 runs: from 6 s (46 atoms, 24 k-points, light settings) to 40 s (46 atoms, 96 k-points, spin-polarised, light settings) on 16 vCPUs (AMD EPYC), summing to 20 min.", "r²SCAN+rVV10 relaxation, 18 runs: from 9 s (46 atoms, 16 k-points, spin-polarised, 2 steps) to 1.8 min (46 atoms, 30 k-points, spin-polarised, 17 steps) on 16 vCPUs (AMD EPYC), summing to 13 min.", "r²SCAN+rVV10 single point with band energies, 2 runs (46 atoms, 112 k-points, spin-polarised): 93 s (bands at 102 k-points) and 99 s (bands at 82 k-points) on 16 vCPUs (AMD EPYC).", "Together these used 9.8 vCPU-hours."]}}